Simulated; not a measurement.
{"formula": "TaNb2", "space_group": "I4/mmm", "property": "Bader charges", "method": {"name": "r²SCAN, with Bader's analysis of the density", "program": "our DFT code", "known_error": "In our tests on over 100 crystals, our DFT code's and VASP's mean charges of an element differed by 0.01 e in the median, and by about 0.3 e at most, in perchlorates, where our DFT code's match a calculation with all the electrons."}, "notes": ["A Bader charge is not an oxidation state: in a salt it's usually smaller, and in an alloy it also counts how the atoms share the space.", "Our own script averages the atoms' charges, and gives any maximum of the density on a bond between two like atoms of a non-metal or metalloid to those atoms.", "Electrons between the atoms, as in an electride, count as an atom's unless the density has a maximum there.", "The values leave out spin–orbit coupling."], "structure": {"cell": {"a": 3.301, "c": 9.917}, "sites": [["Ta", "2a", 0, 0, 0], ["Nb", "4e", 0, 0, 0.3318]], "relaxed_in": "r²SCAN", "starting_structure": "a calculated one from the Alexandria database"}, "values": {"mean_charges_e": {"Ta": -0.12, "Nb": 0.06}, "mean_basin_volumes_Å3": {"Ta": 19.0, "Nb": 17.5}}, "ground_state": {"method": "r²SCAN", "program": "our DFT code", "energy_above_hull_meV_per_atom": 4, "magnetic_order": "none"}, "run_times": {"this_property": ["Our DFT code, r²SCAN single point with Bader charges (3 atoms, 4,000 k-points): 16 s on 4 vCPUs (AMD EPYC)."]}}